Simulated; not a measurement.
{"formula": "KF", "space_group": "Fm-3m", "property": "relaxed structure and ground state", "method": {"name": "PBE+D3", "program": "dft", "in_general": "The crystal is relaxed with density functional theory in a plane-wave PAW code, using PBE+D3, with spin. That is PBE, a GGA functional, with the D3(BJ) correction for dispersion forces. DFT starts from a learned potential's guess (PET-MAD or PET-OMat) where that lies near the starting structure, and from the starting structure too where the guess goes far. A few collinear magnetic orders are tried wherever a moment survives, and the relaxation keeps the starting symmetry unless such an order lowers it. All this is at 0 K, for perfectly ordered crystals, without zero-point energy, spin–orbit coupling or a Hubbard U."}, "structure": {"cell": {"a": 5.346}, "sites": [["K", "4a", 0, 0, 0], ["F", "4b", 0.5, 0.5, 0.5]], "relaxed_in": "PBE+D3", "starting_structure": "a measured one from the Crystallography Open Database", "before_relaxation": {"space_group": "Fm-3m", "cell": {"a": 5.347}, "sites": [["K", "4a", 0, 0, 0], ["F", "4b", 0.5, 0.5, 0.5]]}}, "values": {"volume_Å3_per_atom": 19.1, "density_g_per_cm3": 2.53, "formation_energy_eV_per_atom": -2.807, "band_gap_eV": 6.18, "least_direct_gap_eV": 6.18, "magnetic_order": "none"}, "measured": ["Measured at an unlisted temperature: a = 5.347 Å (Wyckoff, Crystal Structures, volume 1, 1963; COD 9008652). The relaxed volume is 0.1% smaller."], "notes_on_the_results": {"notes": ["Relaxed KF: space group Fm-3m, 2 atoms in the primitive cell, 19.10 Å³ per atom, 2.53 g/cm³", "Neighbours: K has 6 F at 2.67 Å [KF₆ octahedron]. F has 6 K at 2.67 Å. The shortest K–K distance is 3.78 Å.", "Formation energy: −2.807 eV per atom, from bcc K (space group Im-3m) and F₂ molecules.", "Magnetism: no moments survive from a start with parallel spins.", "Band gap (PBE+D3): 6.18 eV, direct, at Γ."]}, "run_times": {"this_calculation": ["PBE+D3 single point, 2 runs (2 atoms): 1 s (6×6×6 k-mesh, spin-polarised) and 2 s (1,024 k-points) on 4 vCPUs (Intel Xeon).", "PBE+D3 relaxation (2 atoms, 6×6×6 k-mesh, 3 steps): 5 s on 4 vCPUs (Intel Xeon).", "PBE+D3 single point with band energies, 2 runs (2 atoms, 6×6×6 k-mesh): 2 s (bands at 68 k-points) and 2 s (bands at 2 k-points) on 4 vCPUs (Intel Xeon).", "s-dftd3, D3 dispersion energies at several volumes (2 atoms): 1 s on 4 vCPUs (AMD EPYC).", "Together these used 52 vCPU-seconds."]}}